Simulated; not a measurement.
{"formula": "PtSi3P2", "space_group": "P1", "property": "surface energy and band edges", "of": {"face": "(-1 1 2)", "terminations": ["2 Si, with Si at 0.15 Å, 2 Si at 0.26 Å and 2 Pt at 0.58 Å beneath it as cut", "SiP, with P at 0.09 Å beneath it as cut"]}, "method": {"name": "r²SCAN on a slab", "program": "dft"}, "notes": ["The cut breaks 4.3 Pt–Si (2.40 to 2.45 Å), 4.3 Si–P (2.29 to 2.33 Å) and 1.4 Pt–P (2.44 Å) bonds per nm², for the two new faces together.", "The slab's two sides differ, so its energy and stress are their means, and any pair of numbers is in the order of the terminations.", "The slab is bare and stoichiometric. A learned potential (PET-OMat) chose its cut.", "The values leave out spin–orbit coupling."], "caution": "Some of these results are doubtful; see the notes after them.", "values": {"mean_surface_energy_J_per_m2": null, "ionisation_energy_eV": null, "electron_affinity_eV": null}, "structure": {"cell": {"a": 4.868, "b": 5.502, "c": 8.104, "alpha": 91.51, "beta": 93.48, "gamma": 108.03}, "sites": [["Pt", "1a", 0, 0, 0], ["Pt", "1a", 0.1471, 0.283, 0.442], ["Si", "1a", 0.2045, 0.7375, 0.8379], ["Si", "1a", 0.3245, 0.0389, 0.2457], ["Si", "1a", 0.5012, 0.3092, 0.6743], ["Si", "1a", 0.7083, 0.6155, 0.1107], ["Si", "1a", 0.8134, 0.2471, 0.1961], ["Si", "1a", 0.8156, 0.8932, 0.5152], ["P", "1a", 0.339, 0.403, 0.9203], ["P", "1a", 0.4431, 0.682, 0.3273], ["P", "1a", 0.6423, 0.9778, 0.7593], ["P", "1a", 0.9427, 0.5554, 0.6046]], "relaxed_in": "r²SCAN", "starting_structure": "a calculated one from the Materials Project", "slab": {"atoms": 72, "thickness_A": 17.6, "surface_cell": {"a": 6.11, "b": 11.57, "gamma": 98.3}}}, "ground_state": {"method": "r²SCAN", "program": "dft", "energy_above_hull_meV_per_atom": 0, "magnetic_order": "none"}, "notes_on_the_results": {"notes": ["As cut, the slab has an electric field inside, from a polar cut or from charge that passes between its sides, and it wasn't relaxed. Another termination of this face needn't have one. Such a field tilts a slab's levels, and makes its energy depend on its thickness. So its figures are unreliable, and none is given as a value.", "The remaining notes are on the crystal's structure and ground state.", "At its size, the gap in r²SCAN is typically 20 to 40% too narrow, by our tests, and can be under half the real one."], "on_the_method": {"known_error": "None applies, since it gives no value."}}, "run_times": {"this_property": ["The learned potential PET-OMat, first guess at the structure, which DFT may not use (12 atoms): 11 s on 4 vCPUs (AMD EPYC).", "The learned potential PET-OMat, screening and relaxations of candidate slabs, 5 runs (at most 128 atoms): from 70 s (1 face) to 6.8 min (18 faces) on 16 vCPUs (AMD EPYC), summing to 15 min.", "r²SCAN single point, 43 runs: from 13 s (12 atoms, 180 k-points) to 7.0 min (144 atoms, 24 k-points, cell with vacuum) on 16 vCPUs, summing to 1.8 h.", "r²SCAN relaxation in a fixed cell, 15 runs (cell with vacuum): from 44 s (48 atoms, 8 k-points, 6 steps) to 12 min (108 atoms, 16 k-points, 14 steps) on 16 vCPUs (AMD EPYC), summing to 48 min.", "r²SCAN single point with band energies (72 atoms, 50 k-points, bands at 22 k-points, cell with vacuum): 3.8 min on 16 vCPUs (AMD EPYC).", "r²SCAN single point with band energies, 2 runs (12 atoms, bands at 1 k-point): 21 s (80 k-points) and 24 s (96 k-points) on 4 vCPUs (AMD EPYC).", "HSE06 single point with band energies (12 atoms, 80 k-points, bands at 7 k-points): 50 s on 16 vCPUs (Intel Xeon).", "HSE06 single point, 5 runs (cell with vacuum): from 28 min (48 atoms, 8 k-points) to 53 min (72 atoms, 5 k-points) on 16 vCPUs (AMD EPYC), summing to 3.4 h.", "Together these used 101 vCPU-hours.", "These runs were for 8 cuts of its faces together."]}}